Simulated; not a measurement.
{"formula": "AgMoTeO6", "space_group": "P-31c", "property": "electric field gradients and quadrupole couplings", "method": {"name": "r²SCAN", "program": "dft", "known_error": "In our tests on 74 crystals, none a known magnet or with a U, 83 quadrupole couplings lay typically 10% from the measured ones, but small ones can be far off, and in four salts with nearly degenerate d orbitals Fe's Mössbauer splittings were mostly 1.6 to 3 times too large."}, "notes": ["The gradients are for atoms at rest. Vzz is the tensor's principal value of largest size. A coupling is the size of eQVzz/h, for the isotope's tabulated quadrupole moment Q (Stone, IAEA, INDC(NDS)-0833, 2021).", "Spin–orbit coupling is left out, which can move the gradients at and beside Te. In our tests it moved some heavy elements' by next to nothing, and Bi's in Bi₂Se₃ by over half.", "The remaining notes are on the crystal's structure and ground state.", "r²SCAN can choose the wrong magnetic order, or give one to a crystal that really has none."], "caution": "The crystal's structure or ground state is in some doubt; see the notes after the results.", "values": {"sites": {"Ag": {"Vzz_1e21_V_per_m2": 1.55, "asymmetry": 0.23}, "Mo": {"Vzz_1e21_V_per_m2": -10.2, "asymmetry": 0.45, "isotope": "95Mo", "quadrupole_coupling_size_MHz": 5.41, "highest_NQR_line_MHz": 1.56}, "Te": {"Vzz_1e21_V_per_m2": 3.09, "asymmetry": 0.64}, "O": {"Vzz_1e21_V_per_m2": 8.11, "asymmetry": 0.69, "isotope": "17O", "quadrupole_coupling_size_MHz": 5.02, "highest_NQR_line_MHz": 1.4}}}, "structure": {"cell": {"a": 5.282, "c": 10.011}, "sites": [["Ag", "2b", 0, 0, 0], ["Mo", "2c", "1/3", "2/3", 0.25], ["Te", "2d", "2/3", "1/3", 0.25], ["O", "12i", 0.0016, 0.391, 0.6415]], "relaxed_in": "r²SCAN", "starting_structure": "a calculated one from the Alexandria database"}, "ground_state": {"method": "r²SCAN", "program": "dft", "energy_above_hull_meV_per_atom": 118, "magnetic_order": "antiferromagnetic", "kind_of_order_is_decided_in_this_method": false}, "notes_on_the_results": {"notes": ["By Löwdin's projections, O's p orbital along the axis of Vzz holds 1.51 electrons, and the two across it 1.72 each on average. These counts move charge from anions to cations, so they compare only between sites with like neighbours, and to about 0.03 electron. In our tests such counts followed large changes of a gradient, but not always those of about 10%.", "The gradients are those of the magnetic state, whose order, uneven filling of the orbitals or slight distortion can give a site a gradient or an asymmetry that the structure's symmetry forbids. Where it makes a site's atoms differ, the largest is given. Vzz runs from +7.87 to +8.11 at O. An NQR line leaves out the hyperfine field of that order, which would split it.", "The remaining notes are on the crystal's structure and ground state.", "The magnetic order is undecided, since the states that were compared may fill their orbitals differently.", "In its magnetic order, a distortion shifts atoms by up to 0.02 Å, which is averaged out in the structure that is given.", "Without a U, the gap in r²SCAN of a compound with moments on an open d shell can be several times too narrow."]}, "run_times": {"this_property": ["r²SCAN single point with electric field gradients (36 atoms, 90 k-points, spin-polarised): 51 s on 16 vCPUs (AMD EPYC).", "r²SCAN single point (36 atoms, 90 k-points, spin-polarised): 72 s on 16 vCPUs (AMD EPYC).", "Together these used 33 vCPU-minutes."]}}